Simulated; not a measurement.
{"material": "amorphous Si₂₂Se₇₈", "nominal_atomic_percent": {"Se": 78.0, "Si": 22.0}, "how_its_cells_were_made": "A learned potential (a NEP) cooled 6 melts of about 100 atoms (starting temperature 1200 K) at 0.7 K/ps, under 0.3 GPa, and another, PET-MAD, annealed them. VASP, in r²SCAN+rVV10 without spin, then relaxed each glass's atoms and volume at 0 K. The melts were cooled under a load, which was chosen to bring six trial glasses near their measured densities. So fast a quench leaves more disorder than a real glass has, and the composition may really crystallise or unmix.", "cell": "Number 1 of 6. One cell's values scatter about the glass's.", "atoms_in_the_cell": {"Se": 78, "Si": 22}, "structure": {"method": "A learned potential's quench, last relaxed in r²SCAN+rVV10 by our DFT code.", "cubic_cell_side_angstrom": 14.761, "positions_angstrom": {"Se": [[13.78, 3.53, 7.47], [12.79, 10.13, 10.27], [13.74, 10.65, 3.17], [13.53, 14.36, 13.11], [4.33, 8.98, 12.31], [0.18, 9.9, 7.03], [13.57, 2.92, 2.89], [12.42, 14.6, 5.68], [7.1, 6.93, 6.85], [11.26, 9.76, 7.1], [12.55, 6.13, 1.1], [14.38, 7.66, 0.84], [3.29, 5.03, 10.7], [4.28, 11.05, 3.94], [9.02, 5.17, 3.73], [6.94, 12.65, 5.54], [1.93, 9.09, 12.37], [2.1, 10.22, 1.16], [3.95, 4.72, 5.95], [14.52, 13.32, 9.72], [1.45, 1.94, 9.74], [12.49, 1.21, 10.06], [1.48, 10.15, 10.39], [9.06, 5.74, 0.35], [4.09, 11.5, 8.06], [5.68, 9.79, 0.68], [13.26, 6.88, 8.32], [9.52, 10.08, 4.17], [4.64, 0.64, 6.03], [13.81, 2.73, 0.64], [2.66, 3.29, 2.53], [8.11, 0.42, 8.01], [3.83, 6.99, 3.02], [10.68, 11.23, 12.91], [6.66, 5.54, 3.42], [6.09, 1.8, 2.76], [0.74, 6.48, 5.21], [2.26, 3.04, 13.38], [7.38, 9.22, 3.67], [13.94, 10.92, 14.13], [4.64, 8.23, 10.12], [7.19, 3.42, 6.48], [5.79, 2.48, 12.16], [10.3, 5.5, 7.39], [8.4, 12.38, 0.99], [2.35, 5.5, 1.9], [8.07, 11.49, 7.3], [4.59, 13.12, 0.67], [2.21, 12.16, 4.4], [8.97, 9.7, 9.92], [7.85, 8.55, 13.17], [10.73, 2.54, 5.66], [11.01, 9.42, 1.0], [14.06, 12.92, 6.04], [5.17, 14.68, 3.84], [0.68, 13.95, 7.6], [12.52, 5.15, 3.16], [5.28, 5.52, 13.88], [10.86, 12.98, 9.24], [0.66, 13.67, 1.55], [3.37, 8.35, 6.61], [11.7, 13.56, 1.23], [4.36, 2.26, 1.27], [8.35, 3.5, 0.01], [1.54, 12.51, 10.92], [10.42, 13.43, 5.44], [6.37, 8.87, 5.72], [5.11, 13.42, 8.97], [9.63, 14.75, 12.99], [0.77, 6.85, 9.0], [14.18, 4.37, 11.26], [5.67, 9.98, 9.01], [11.06, 7.55, 12.21], [8.27, 5.15, 11.49], [10.84, 2.88, 9.65], [6.94, 12.15, 12.57], [11.59, 2.46, 14.58], [10.8, 8.43, 3.14]], "Si": [[3.01, 6.64, 5.14], [8.96, 12.62, 13.54], [6.96, 4.18, 13.1], [6.23, 14.17, 7.11], [1.57, 3.63, 11.27], [6.14, 5.25, 5.62], [13.26, 9.66, 1.15], [0.96, 11.62, 2.54], [9.4, 13.33, 7.53], [4.11, 11.1, 1.68], [9.2, 4.23, 5.8], [14.1, 2.76, 9.62], [13.69, 13.05, 0.21], [11.59, 0.2, 14.18], [9.65, 9.37, 12.06], [13.14, 9.16, 8.22], [9.11, 6.64, 12.98], [11.5, 3.56, 7.56], [4.15, 4.04, 12.58], [1.19, 7.86, 6.99], [6.4, 11.88, 0.02], [10.89, 10.68, 9.15]]}}, "density": {"method": "The volume that VASP's r²SCAN+rVV10 gave after the learned potential's quench.", "known_error": "It was about 4% under the measured density in 32 chalcogenide glasses and films.", "g_per_cm3": 3.5}, "thermal_conductivity": {"method": "Calculated by the harmonic theory of Allen and Feldman, in r²SCAN+rVV10 without spin, by our plane-wave PAW DFT code. That relaxed the cell's atoms again at its volume, to 0.003 eV/Å, and found its force constants by perturbation theory, at 300 eV and Γ. They were interpolated to 4×4×4 wavevectors, with the long-ranged forces of the Born charges. A mode's diffusivity sums its couplings to the others by the heat flux, and we gave that sum's delta function a Gaussian's standard deviation of 0.42 meV, which is four spacings of the lower half of the modes. The modes have Bose–Einstein statistics, and the structure is frozen at every temperature. Anharmonicity, the long free paths of sound waves, any electrons' heat and a film's interfaces are left out.", "known_error": "It usually reads low, and it failed its check on changes. For about 35 chalcogenide glasses and films at room temperature, it gave a median of about 0.75 of the measured value, and 0.6 to 1.15 for eight in ten. Most bulk selenides read about 0.7, as did Ge₂Sb₂Te₅, the best-measured film, while one laboratory's films and two Te-rich glasses mostly read high. It followed the changes among bulk Ge–Ga–Se glasses, but among like tellurides it did worse than assuming none. Other temperatures are unchecked, and many such glasses soften or crystallise below 600 K.", "at_300_k_w_per_m_k": 0.134, "along_x_y_and_z_at_300_k_w_per_m_k": [0.209, 0.106, 0.0872], "by_temperature_w_per_m_k": {"100 K": 0.113, "150 K": 0.122, "200 K": 0.128, "250 K": 0.132, "300 K": 0.134, "400 K": 0.137, "500 K": 0.138, "600 K": 0.139}}, "dielectric_response": {"method": "Perturbation theory in r²SCAN+rVV10 by our DFT code, on one shifted k-point, with the ions' part from the harmonic modes at Γ. One soft mode can dominate that part in a cell.", "known_error": "These weren't checked against measurements, and defect levels in a quenched cell's gap can inflate them. In 99 chalcogenide cells the electronic constant was a median 6% above that of a method in VASP, and the static one 9%.", "electronic_dielectric_constant": 5.03, "static_dielectric_constant": 6.1, "mean_born_charges_e": {"Se": -0.62, "Si": 2.21}}, "run_times": ["r²SCAN+rVV10 relaxation, perturbation theory with a field and Allen–Feldman sums in our DFT code (100 atoms): 944 s on 16 vCPUs (AMD EPYC)."]}